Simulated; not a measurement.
{"formula": "Sr2ZnSi2O7", "space_group": "P-42_1m", "property": "Seebeck coefficient against doping and temperature", "of": {"carriers": "holes"}, "method": {"name": "Boltzmann equation at a constant relaxation time, on HSE06's bands with spin–orbit coupling, as our own script fitted them to its levels and r²SCAN's", "program": "The DFT code and BoltzTraP2 26.3.1", "known_error": "In our only tests with gaps over 1 eV in r²SCAN, on three oxides and TiCoSb, whose gaps reach 2.2 eV, it fell short of all 14 measured coefficients, typically by a third. Our checks add no k-points between the lines that a note describes, so a value can occasionally be off by several times what they show, above all where many bands cross near an edge, as in a supercell."}, "notes": ["Each mass is that of one parabolic band with as many holes and the same conductivity or Seebeck coefficient.", "The values without an axis are for grains of all orientations side by side.", "While one sign of carrier conducts, the coefficient depends on how the relaxation time changes with energy, and not on its length. The second set of values has scattering in proportion to the density of states, which in doped crystals missed measurements by more, nearly always falling short, and sometimes had the wrong sign.", "The highest power factor is sought among the dopings of 10¹⁷ to 10²¹ per cm³ that give the coefficient the carriers' own sign, and leave the Fermi level within 0.5 eV of the gap.", "Doping only moves the Fermi level in the static crystal's bands, which is crude at 10²¹ per cm³. Phonon drag and polarons are left out, and whether the crystal can be so doped or so heated isn't calculated.", "The remaining notes are on the crystal's structure and ground state.", "The gap in r²SCAN is typically 20 to 30% too narrow, by our tests."], "structure": {"cell": {"a": 8.002, "c": 5.169}, "sites": [["Sr", "4e", 0.1655, 0.6655, 0.4931], ["Zn", "2a", 0, 0, 0], ["Si", "4e", 0.3613, 0.8613, 0.0529], ["O", "2c", 0, 0.5, 0.8393], ["O", "4e", 0.3603, 0.8603, 0.7432], ["O", "8f", 0.0799, 0.1903, 0.8012]], "relaxed_in": "r²SCAN", "starting_structure": "a calculated one from the Materials Project"}, "values": {"net_doping_per_cm3": [1e+18, 1e+19, 1e+20, 1e+21], "seebeck_coefficient_microvolt_per_K": {"300 K": [618, 421, 229, 79], "600 K": [709, 510, 314, 133], "900 K": [756, 558, 360, 170]}, "seebeck_coefficient_with_scattering_by_density_of_states_microvolt_per_K": {"300 K": [566, 368, 180, 42], "600 K": [653, 454, 259, 82], "900 K": [701, 503, 306, 116]}, "seebeck_coefficient_by_axis_microvolt_per_K": {"a": {"300 K": [625, 428, 236, null], "600 K": [721, 522, 326, null], "900 K": [null, null, null, null]}, "c": {"300 K": [613, 415, 223, 71], "600 K": [697, 499, 302, 119], "900 K": [740, 542, 344, 151]}}, "conductivity_over_relaxation_time_1e18_per_ohm_m_s": {"300 K": [0.011, 0.11, 1.1, 9.1], "600 K": [0.0092, 0.092, 0.91, 8.0], "900 K": [0.0075, 0.075, 0.74, 6.5]}, "conductivity_over_relaxation_time_by_axis_1e18_per_ohm_m_s": {"a": {"300 K": [0.0074, 0.074, 0.73, null], "600 K": [0.0069, 0.069, 0.68, null], "900 K": [null, null, null, null]}, "c": {"300 K": [0.017, 0.17, 1.7, 13], "600 K": [0.014, 0.14, 1.4, 11], "900 K": [0.011, 0.11, 1.0, 8.8]}}, "fermi_level_below_the_valence_band_top_eV": {"300 K": [-0.12, -0.06, 0.01, 0.12], "600 K": [-0.3, -0.18, -0.06, 0.1], "900 K": [-0.51, -0.33, -0.15, 0.05]}, "conductivity_mass_in_electron_masses": {"300 K": [2.6, 2.6, 2.7, 3.1], "600 K": [3.1, 3.1, 3.1, 3.5], "900 K": [3.8, 3.8, 3.8, 4.3]}, "seebeck_mass_in_electron_masses": {"300 K": [2.6, 2.6, 2.7, 2.7], "600 K": [2.6, 2.6, 2.6, 2.6], "900 K": [2.5, 2.5, 2.5, 2.4]}, "highest_power_factor_over_relaxation_time_1e10_W_per_m_K2_s": {"300 K": 6.7, "600 K": 15, "900 K": 19}, "doping_at_that_power_factor_per_cm3": {"300 K": 3e+20, "600 K": 7e+20, "900 K": 9e+20}, "seebeck_coefficient_at_that_power_factor_microvolt_per_K": {"300 K": 142, "600 K": 164, "900 K": 179}, "gap_of_these_bands_eV": 5.81}, "ground_state": {"method": "r²SCAN", "program": "dft", "energy_above_hull_meV_per_atom": 0, "magnetic_order": "none"}, "notes_on_the_results": {"notes": ["The bands are r²SCAN's, corrected by a fit to HSE06's own levels at 36 k-points. Near the edges the fit misses a point that is left out of it by about 3 meV, on average.", "The bands have a gap of 5.81 eV.", "Within 0.3 eV of their top, the valence bands have maxima at Z (one valley) and at R (2 valleys, 0.18 eV lower). Valleys with a barrier of under 15 meV between them count as one. Where two bands cross, the interpolation can make the crossing look like a valley.", "The sums count the calculated bands' states within 1.2 eV of the band edges, with BoltzTraP2's limit on the Fermi function's argument (fd._FD_XMAX) set to 60. For the second set, our script finds the mean squared velocity at each energy in bins of 0.005 meV, on up to eight randomly shifted k-meshes.", "BoltzTraP2 interpolated the bands from 320 k-points that symmetry leaves distinct, and misses further points near the edges by about 1 meV. The crystal's lattice planes lie up to 8.0 Å apart, so each k-point near a band edge was put on a line of 20 across the zone, at right angles to those planes. As a check, the sums were repeated with lines of half as many, with other random shifts. That changes the given tables of Seebeck coefficients and conductivities by 5% or less, with a coefficient's size taken as at least 86 μV/K and at most 500. Any that it changes by over 5%, or doesn't give, is null, as is an axis's coefficient wherever its conductivity is. So is any mass or power factor that rests on one, or itself changes by over 10%, or whose best doping isn't settled."]}, "run_times": {"this_property": ["r²SCAN+SOC single point with band energies, 8 runs (24 atoms, 24 k-points): from 25 s (bands at 6 k-points) to 3.7 min (bands at 87 k-points) on 16 vCPUs, summing to 14 min.", "Gaussian-process model of a hybrid's correction to the bands, 3 runs: 1 to 2 s each on 4 vCPUs (AMD EPYC), summing to 5 s.", "HSE06+SOC single point with band energies, 3 runs (24 atoms, 12 k-points, light settings): from 2.4 min (bands at 9 k-points) to 3.9 min (bands at 12 k-points) on 32 vCPUs (AMD EPYC), summing to 8.8 min.", "BoltzTraP2, band interpolation and Boltzmann transport, 2 runs (24 atoms, 32 bands): 31 s (166 irreducible k-points) and 36 s (320 irreducible k-points) on 4 vCPUs (Intel Xeon).", "BoltzTraP2, band interpolation and search for valleys (24 atoms, 32 bands, 65 irreducible k-points): 2 s on 4 vCPUs (Intel Xeon).", "Together these used 8.6 vCPU-hours."]}}